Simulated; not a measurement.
{"formula": "RbAgUS3", "space_group": "Cmcm", "property": "core-level shift in X-ray photoemission", "of": {"line": "S 2p", "reference": "2H-TaS₂, in space group 194"}, "method": {"name": "r²SCAN without spin–orbit coupling, with a core electron taken out of one atom in a supercell of 36 atoms, and the valence electrons relaxed (ΔSCF). Our own script subtracts the reference crystal's result", "program": "VASP 6.6.1", "known_error": "Our only tests on magnets were ten lines of Fe, Co, Ni, NiO, Co₃Sn₂S₂, CuBi₂O₄ and VN (to which r²SCAN gives moments), of which divalent Cu's lay 1.5 eV below the measured one, and the others from 0.7 below to 0.4 above, while in ionic oxides without moments most lines were about 1 eV too high."}, "notes": ["The spins were started in the crystal's antiferromagnetic order. The reference, 2H-TaS₂, is calculated with no moments allowed, so any shift includes what the moments themselves do.", "Counted from the valence band's top, as the known error's measurements of such crystals are too, a shift tells as much of that top as of the atom's charge. Counted from the Fermi level, as most spectra are, the line would lie higher by up to that top's real distance from the conduction band. The top is r²SCAN's, whose error differs between kinds of state, so a small shift between two crystals with unlike tops may be the functional's.", "The f states of U are treated as ordinary bands, without spin–orbit coupling or a correction for their correlation. If they lie at the valence band's top, the energy, which is counted from there, is less sure than usual.", "A positive shift is a higher binding energy than the reference's. The initial-state part is from the level's depth in the ground state, and the screening part is positive where the hole is screened less well than in the reference. Satellites, vibrations and surfaces are left out.", "The level's depth is from the crystal's own cell, and the screening part from two runs of the supercell with the same settings, with the hole and without. There the hole's atom is a species of its own, and the others may have softer PAW files.", "The reference was calculated at its measured structure.", "The remaining notes are on the crystal's structure and ground state.", "A partly filled 5f shell has several states in r²SCAN, and a calculation can end in one that is up to 0.1 eV per atom above the lowest, with another gap and another ranking of the magnetic orders.", "The ground state's moments on uranium are the spins alone, without the orbital moments that spin–orbit coupling brings. The real moments on uranium, and their order, may be quite different, or they may vanish.", "r²SCAN puts the filled 5f levels of uranium too high and the empty ones too low, so the real gap may be much wider than r²SCAN's.", "r²SCAN+rVV10 can choose the wrong magnetic order, or give one to a crystal that really has none."], "caution": "Some of these results are doubtful; see the notes after them.", "values": {"binding_energy_shift_eV": null, "counted_from": "the valence band's top", "reference_counted_from": "the Fermi level"}, "structure": {"cell": {"a": 4.108, "b": 14.315, "c": 10.503}, "sites": [["Rb", "4c", 0, 0.2587, 0.25], ["Ag", "4c", 0, 0.5461, 0.25], ["U", "4a", 0, 0, 0], ["S", "4c", 0, 0.9408, 0.25], ["S", "8f", 0, 0.376, 0.5401]], "relaxed_in": "r²SCAN+rVV10", "starting_structure": "a measured one from the Crystallography Open Database"}, "ground_state": {"method": "r²SCAN+rVV10", "program": "our DFT code", "energy_above_hull_meV_per_atom": 0, "magnetic_order": "antiferromagnetic"}, "notes_on_the_results": {"notes": ["Without any hole, VASP's electrons ended with other moments, and so not in the crystal's own state. These numbers are that other state's, and aren't counted as this crystal's values.", "These are the figures that aren't counted. S1: 161.27 eV, which is 0.46 higher than in 2H-TaS₂: +0.47 from the level's depth in the ground state, and +0.00 from the screening of the hole. S2: 161.14 eV, which is 0.33 higher than in 2H-TaS₂: +0.22 from the level's depth in the ground state, and +0.12 from the screening of the hole. Their mean over the atoms is 161.19 eV, which is 0.38 higher than in 2H-TaS₂: +0.30 from the level's depth in the ground state, and +0.08 from the screening of the hole.", "The permittivity couldn't be calculated, so the supercell is left charged, with no correction for that. The energies may be too low by 0.1 to 0.3 eV.", "The remaining notes are on the crystal's structure and ground state.", "In its magnetic order, a distortion shifts atoms by up to 0.01 Å, which is averaged out in the structure that is given."]}, "run_times": {"this_property": ["Our DFT code, PBEsol+U DFPT permittivity and Born charges with their ground state, with its SCF unconverged, 2 runs (12 atoms, 108 k-points, spin-polarised): 81 s to 2.5 min each on 16 vCPUs (AMD EPYC).", "Its runs, timed or not, include those on its reference."]}}